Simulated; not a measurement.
{"material": "amorphous Sb₇Te₇₉S₁₄", "nominal_atomic_percent": {"S": 14.0, "Sb": 7.0, "Te": 79.0}, "how_its_cells_were_made": "A learned potential (a NEP) cooled 6 melts of about 100 atoms (starting temperature 1200 K) at 0.7 to 2.1 K/ps, under 0.3 GPa, and another, PET-MAD, annealed them. VASP, in r²SCAN+rVV10 without spin, then relaxed each glass's atoms and volume at 0 K. The melts were cooled under a load, which was chosen to bring six trial glasses near their measured densities. So fast a quench leaves more disorder than a real glass has, and the composition may really crystallise or unmix.", "cells": 6, "density": {"method": "The volume that VASP's r²SCAN+rVV10 gave after the learned potential's quench.", "known_error": "It was about 4% under the measured density in 32 chalcogenide glasses and films.", "g_per_cm3": 5.46}, "thermal_conductivity": {"method": "Calculated by the harmonic theory of Allen and Feldman, in r²SCAN+rVV10 without spin, by our plane-wave PAW DFT code. That relaxed each cell's atoms again at its volume, to 0.003 eV/Å, and found its force constants by perturbation theory, at 300 eV and Γ. They were interpolated to 4×4×4 wavevectors, with the long-ranged forces of the Born charges. Those forces are left out in cells 1, 3, 4 and 5, where the filled and empty levels at that k-point, which may be a defect's, lie within 0.5 eV, and the levels there are smeared by 0.05 eV. A mode's diffusivity sums its couplings to the others by the heat flux, and we gave that sum's delta function a Gaussian's standard deviation of 0.26 to 0.28 meV, which is four spacings of the lower half of the modes. The modes have Bose–Einstein statistics, and the structure is frozen at every temperature. Anharmonicity, the long free paths of sound waves, any electrons' heat and a film's interfaces are left out.", "known_error": "It usually reads low, and it failed its check on changes. For about 35 chalcogenide glasses and films at room temperature, it gave a median of about 0.75 of the measured value, and 0.6 to 1.15 for eight in ten. Most bulk selenides read about 0.7, as did Ge₂Sb₂Te₅, the best-measured film, while one laboratory's films and two Te-rich glasses mostly read high. It followed the changes among bulk Ge–Ga–Se glasses, but among like tellurides it did worse than assuming none. Other temperatures are unchecked, and many such glasses soften or crystallise below 600 K.", "numerical_tests": "In tests on about ten chalcogenide cells, another k-point moved the value at 300 K by up to 4%, and the recommended 500 eV by about 1% at most. Leaving out the Born charges' forces lowered it by 2 to 6%. VASP's force constants, with our own sum, gave 7% more in one cell. Twice the atoms moved GeSe₂'s by −1 ± 3%.", "cautions": ["Some of these results are doubtful; see the notes after them."], "at_300_k_w_per_m_k": 0.147, "its_standard_error_over_the_cells": 0.003, "by_cell_at_300_k_w_per_m_k": {"1": 0.15, "2": 0.138, "3": 0.154, "4": 0.137, "5": 0.147, "6": 0.155}, "thermal_diffusivity_at_300_k_mm2_per_s": 0.126, "by_temperature_w_per_m_k": {"100 K": 0.139, "150 K": 0.144, "200 K": 0.145, "250 K": 0.146, "300 K": 0.147, "400 K": 0.147, "500 K": 0.148, "600 K": 0.148}, "notes_on_the_results": {"cautions": ["In cells 5 and 6, some interpolated modes away from Γ are imaginary, and are left out."]}}, "minimum_thermal_conductivity": {"method": "Cahill and Pohl's formula, for comparison, with the speeds of sound from Voigt's averages of VASP's r²SCAN+rVV10 elastic constants. For those a learned potential proposed how the ions follow a strain.", "known_error": "It reads high. For about 35 chalcogenides, the value at 300 K was a median 1.3 times the measured one, and 1.1 to 2.1 for eight in ten. Such cells' Young's moduli average about 14% under the measured ones, so the speeds are probably a little low.", "longitudinal_and_transverse_speeds_km_per_s": [2.21, 1.15], "at_300_k_w_per_m_k": 0.23, "at_high_temperature_w_per_m_k": 0.24}, "thermodynamics": {"method": "Our harmonic sums over the same r²SCAN+rVV10 modes of our DFT code, at constant volume.", "known_error": "They weren't checked against measurements. They leave out anharmonicity, expansion, the glass transition and the configurational entropy.", "heat_capacity_j_per_g_k": {"100 K": 0.178, "150 K": 0.197, "200 K": 0.206, "250 K": 0.21, "300 K": 0.213, "400 K": 0.215, "500 K": 0.217, "600 K": 0.217}, "vibrational_entropy_at_300_k_j_per_k_and_mole_of_atoms": 49.3, "zero_point_energy_mev_per_atom": 19.1}, "vibrations": {"method": "Our sums over the same harmonic r²SCAN+rVV10 modes and Allen–Feldman diffusivities of our DFT code, with the cells pooled. A participation ratio is 1 where all atoms share a mode's energy equally.", "known_error": "They weren't checked against measurements. In four cells of various glasses, VASP's wavenumbers agreed within about 5 cm⁻¹ (root mean square). So small a cell describes the lowest band poorly, and overstates a localised mode's participation ratio.", "columns": ["per cent of the modes", "their mean diffusivity in mm²/s", "per cent of the conductivity at 300 K", "their mean participation ratio at Γ", "per cent of the infrared intensity at Γ, by the Born charges of cells 2 and 6"], "by_wavenumber_per_cm": {"0 to 20": [4.3, 0.457, 15.9, 0.4, 0.8], "20 to 40": [13.4, 0.267, 29.0, 0.48, 4.6], "40 to 60": [16.1, 0.183, 23.9, 0.46, 7.3], "60 to 80": [14.7, 0.121, 14.4, 0.4, 9.5], "80 to 100": [10.4, 0.079, 6.6, 0.28, 10.4], "100 to 120": [7.1, 0.053, 3.0, 0.19, 11.9], "120 to 140": [8.3, 0.045, 2.9, 0.19, 8.7], "140 to 160": [9.5, 0.038, 2.8, 0.2, 6.9], "160 to 180": [6.7, 0.018, 0.9, 0.12, 3.3], "180 to 200": [0.7, 0.012, 0.1, 0.03, 3.8], "200 to 220": [0.4, 0.005, 0.0, 0.02, 2.2], "220 to 240": [0.7, 0.007, 0.0, 0.03, 6.6], "240 to 260": [1.2, 0.004, 0.0, 0.04, 1.8], "260 to 280": [1.2, 0.004, 0.0, 0.04, 2.6], "280 to 300": [1.4, 0.006, 0.1, 0.04, 6.6], "300 to 320": [1.9, 0.01, 0.1, 0.04, 8.6], "320 to 340": [1.5, 0.004, 0.0, 0.04, 2.9], "340 to 360": [0.3, 0.002, 0.0, 0.02, 1.2], "360 to 380": [0.1, 0.0, 0.0, 0.01, 0.0], "520 to 540": [0.1, 0.0, 0.0, 0.02, 0.0]}}, "notes_on_the_results": {"remarks": ["2 of the 6 melts showed Bragg peaks at first, and ended amorphous only when cooled again, faster."]}, "run_times": ["r²SCAN+rVV10 relaxation, perturbation theory and Allen–Feldman sums in our DFT code, 4 runs (97 to 102 atoms): 1,001 to 3,625 s each on 16 vCPUs (AMD EPYC, Intel Xeon).", "r²SCAN+rVV10 relaxation, perturbation theory with a field and Allen–Feldman sums in our DFT code, 2 runs (102 atoms): 3,282 to 3,414 s each on 16 vCPUs (AMD EPYC)."]}